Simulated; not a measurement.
{"formula": "PdTi3Te6", "space_group": "R-3", "property": "Bader charges", "method": {"name": "r²SCAN, with Bader's analysis of the density", "program": "our DFT code", "known_error": "In our tests on over 100 crystals, our DFT code's and VASP's mean charges of an element differed by 0.01 e in the median, and by about 0.3 e at most, in perchlorates, where our DFT code's match a calculation with all the electrons."}, "notes": ["A Bader charge is not an oxidation state: in a salt it's usually smaller, and in an alloy it also counts how the atoms share the space.", "Our own script averages the atoms' charges, and gives any maximum of the density on a bond between two like atoms of a non-metal or metalloid to those atoms.", "Electrons between the atoms, as in an electride, count as an atom's unless the density has a maximum there.", "The values leave out spin–orbit coupling."], "values": {"mean_charges_e": {"Pd": -0.09, "Ti": 1.46, "Te": -0.71}, "mean_basin_volumes_Å3": {"Pd": 18.6, "Ti": 11.1, "Te": 33.7}}, "structure": {"cell": {"a": 6.681, "c": 19.739}, "sites": [["Pd", "3a", 0, 0, 0], ["Ti", "3b", 0, 0, 0.5], ["Ti", "6c", 0, 0, 0.1634], ["Te", "18f", 0.0018, 0.3428, 0.9178]], "relaxed_in": "r²SCAN", "starting_structure": "a calculated one from the Open Quantum Materials Database"}, "ground_state": {"method": "r²SCAN", "program": "our DFT code", "energy_above_hull_meV_per_atom": 27, "magnetic_order": "none"}, "run_times": {"this_property": ["Our DFT code, r²SCAN single point with Bader charges (10 atoms, 432 k-points): 13 s on 16 vCPUs (AMD EPYC)."]}}